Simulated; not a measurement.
{"formula": "Cu2MgSnSe4", "space_group": "I-4", "property": "point defect", "of": {"defect": "Cr on Sn's site"}, "method": {"name": "HSE06 supercell at one k-point, with the atoms held where r²SCAN left them after a search in PBEsol, and corrected for its size", "program": "VASP 6.6.1, with our DFT code for the band gap and the permittivities, our DFT code for the step to the valence-band top, and pydefect 0.10.1 for the correction", "known_error": "Twelve levels of V to Ni in five semiconductors, none an oxide or halide, lay 0.2 eV too near the valence band on average and up to 0.75. Any check of this hybrid's levels against measurement, here or in the notes, used r²SCAN's step from the supercell's highest filled level to the valence-band top. None was repeated with the hybrid's own step, which is used here. That step is calculated in our DFT code, and is taken to be the same in VASP."}, "notes": ["Charges from +2 to −2 were calculated, in a supercell of 48 atoms whose images lie 10.8 Å apart. There, at one mean-value k-point, away from Γ, VASP relaxed 25 defect structures with PBEsol, and then, with r²SCAN, the best at each charge that the defect held. A relaxation stops, often at its first step in the second functional, once it is predicted to gain under 4 meV more in the first or 8 meV in the second, and that gain is counted. One that runs out of steps may have up to 50 meV left. The size correction (after Kumagai and Oba) uses a static permittivity of 12.0 to 12.1 by axis, from our DFT code's perturbation theory with r²SCAN. That functional gives this crystal a direct gap of only 0.27 eV, so the permittivity is a rough one, from a coarse k-mesh that avoids the points of high symmetry.", "Where Cr has a partly filled d or f shell, its levels are less sure, since its structures and spins come from semilocal functionals, and a hybrid too can misplace such a shell.", "Only the nearest neighbours are listed, so longer bonds may be left out.", "The remaining notes are on the crystal's structure and ground state.", "r²SCAN puts Cu's and Ag's filled d levels too high, so such a compound's gap is typically 0.6 to 1.1 eV too narrow, and can close."], "values": {"host_band_gap_eV": 0.97, "stable_charges": [0, -1], "transition_levels": [{"charges": "0/-1", "above_valence_band_eV": 0.51, "below_conduction_band_eV": 0.46}]}, "structure": {"cell": {"a": 5.754, "c": 11.597}, "sites": [["Cu", "2a", 0, 0, 0], ["Cu", "2c", 0, 0.5, 0.25], ["Mg", "2b", 0, 0, 0.5], ["Sn", "2d", 0, 0.5, 0.75], ["Se", "8g", 0.2267, 0.25, 0.1239]], "relaxed_in": "r²SCAN", "starting_structure": "a calculated one from the Open Quantum Materials Database"}, "ground_state": {"method": "r²SCAN", "program": "our DFT code", "energy_above_hull_meV_per_atom": 21, "magnetic_order": "none"}, "notes_on_the_results": {"notes": ["VASP then ran HSE06 on three of the defect's structures and on the perfect cell, with the atoms held. Those are the states that were stable in r²SCAN or might become so, with any other spin that lay lowest in PBEsol but that neither of the two could hold, and the hybrid hasn't tested any other charge. The valence-band top is the perfect cell's highest level, moved by HSE06's own step from its k-point to the true top, and the gap of 1.0 eV is HSE06's by our DFT code. These values leave out spin–orbit coupling, which narrows the ground state's gap by 0.03 eV. The step from the perfect cell's highest filled level to the valence-band top is 0.28 eV, by two HSE06 runs in our DFT code on r²SCAN's structures: the perfect supercell at its one k-point, and the crystal's own cell on a k-mesh. Having only one k-point shifts that level, usually downwards through the exact exchange, and counting the step from it cancels that error.", "As the Fermi level rises through the gap, the defect's charge goes from 0 to −1. (0/−1) lies 0.51 eV above the valence-band top and 0.46 eV below the conduction-band bottom. No positive state was found to be stable in the gap.", "Counting from the valence-band top, the study from r²SCAN's energies, in the same gap, has (0/−1) at 0.96 eV.", "At a charge of 0, with two unpaired electrons and 73% of the atoms' spin on one Cr, it has 4 Se at 2.42 Å, where Sn had 4 Se at 2.58 Å. At a charge of −1, with three unpaired electrons and 86% of the atoms' spin on one Cr, it has 4 Se at 2.47 Å, where Sn had 4 Se at 2.58 Å.", "In HSE06 some of the charge is in a band at a charge of +2, so that state is left out."]}, "run_times": {"this_property": ["Our DFT code, r²SCAN single point (8 atoms, 4×4×4 k-mesh): 11 s on 4 vCPUs (AMD EPYC).", "Our DFT code, HSE06 single point with band energies, 2 runs (8 atoms, 75 k-points): 57 s (bands at 1 k-point) and 78 s (bands at 3 k-points) on 16 vCPUs (AMD EPYC).", "Our DFT code, HSE06 single point (8 atoms, 75 k-points): 39 s on 16 vCPUs (AMD EPYC).", "Our DFT code, r²SCAN single point with band energies (8 atoms, 5×5×5 k-mesh, bands at 4 k-points): 13 s on 4 vCPUs (AMD EPYC).", "Our DFT code, r²SCAN DFPT permittivity and Born charges with their ground state (8 atoms, 4×4×4 k-mesh): 3.1 min on 16 vCPUs (AMD EPYC).", "Our DFT code, r²SCAN DFPT Γ-point phonons with their ground state (8 atoms, 4×4×4 k-mesh): 12 min on 16 vCPUs (AMD EPYC).", "pydefect, finite-size charge corrections, 25 runs: 2 to 3 s each on 4 vCPUs (AMD EPYC), summing to 62 s.", "Our DFT code, HSE06 single point of the perfect supercell for the step to the valence-band top (48 atoms, 1 k-point): 30 s on 16 vCPUs (Intel Xeon).", "Our DFT code, HSE06 single point with band edges for the step to the valence-band top (8 atoms, 125 k-points): 35 s on 16 vCPUs (Intel Xeon).", "Its runs, timed or not, include those on the perfect crystal, and the semilocal search for the defect's structures."]}}